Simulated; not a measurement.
{"formula": "Na4LiCoF8", "space_group": "Cmmm", "property": "magnetic ordering temperature, exchange couplings and magnons", "method": {"name": "r²SCAN+U (U = 2.3 eV on Co) fit to collinear orders' energies, with a classical Monte Carlo", "program": "The DFT code and UppASD 6.0.2", "known_error": "On oxides and fluorides with a U it was mostly too low, and came within a quarter of the measured ordering temperature for 7 of 9 in our first test but only 1 of 11 in a second, where it gave 0.1 to 2 times the measured one, and it was far too high for a ferromagnetic iodide."}, "notes": ["These values belong to the calculated collinear order, which may well not be the real one, and another order would have others.", "The couplings are from the energies of collinear orders, with the relaxed crystal held. 10 runs were made, in cells of up to 28 atoms. The k-meshes have 24 to 32 points.", "They are fitted to E = −Σ J e·e over pairs of unit vectors, so a positive J favours parallel spins. There are 5 couplings, out to 9.1 Å, which take in those of longer bonds. The fit has no separate term for one bond within that reach, at 9.04 Å, so its coupling is either missing or taken in by others. They have as many terms as there are energies, so nothing tests the fit.", "The model leaves out anisotropy, which can hold a collinear order against a small gain.", "The Curie–Weiss temperature is much rougher than an ordering temperature, and can have the wrong sign where couplings compete.", "A coupling's neighbours are the number of such pairs that an atom of its first site has, on average.", "With the same couplings, quantum spins S would have mean-field and Curie–Weiss temperatures (S + 1)/S times as large as these classical ones.", "With a U the couplings and magnons may still be too strong. Classical spins order too low, which can hide that in the temperature.", "The remaining notes are on the crystal's structure and ground state.", "In our tests on five chlorides and bromides, the gap in r²SCAN with a U was up to 1.5 eV too narrow. We have tested no fluoride, whose gap may be several eV too narrow.", "r²SCAN+U can choose the wrong magnetic order, or give one to a crystal that really has none."], "caution": "Some of these results are doubtful; see the notes after them.", "structure": {"cell": {"a": 6.508, "b": 9.038, "c": 6.315}, "sites": [["Na", "8m", 0.25, 0.25, 0.2398], ["Li", "2a", 0, 0, 0], ["Co", "2d", 0, 0, 0.5], ["F", "4i", 0, 0.2122, 0], ["F", "4j", 0, 0.217, 0.5], ["F", "8o", 0.1976, 0, 0.2772]], "relaxed_in": "r²SCAN+U (U = 2.3 eV on Co)", "starting_structure": "a calculated one, made by putting other elements into a structure from the Materials Project or the Crystallography Open Database and relaxing it with the learned potential PET-OMat"}, "values": {"neel_temperature_K": null, "mean_field_temperature_K": null, "curie_weiss_temperature_K": -1.4, "model_keeps_the_order": false, "magnon_bandwidth_meV": null, "mean_spins_with_what_they_induce_μB": {"Co": 4.0}, "chief_couplings": [{"pair": "Co–Co", "distance_Å": 5.57, "neighbours": 4, "spins": "opposed", "J_meV": -0.02}, {"pair": "Co–Co", "distance_Å": 6.31, "neighbours": 2, "spins": "opposed", "J_meV": -0.11}, {"pair": "Co–Co", "distance_Å": 6.51, "neighbours": 2, "spins": "parallel", "J_meV": -0.02}, {"pair": "Co–Co", "distance_Å": 8.42, "neighbours": 8, "spins": "parallel", "J_meV": 0.0}, {"pair": "Co–Co", "distance_Å": 9.07, "neighbours": 4, "spins": "opposed", "J_meV": 0.0}]}, "ground_state": {"method": "r²SCAN+U", "program": "dft", "energy_above_hull_meV_per_atom": 36, "magnetic_order": "antiferromagnetic", "kind_of_order_is_decided_in_this_method": false}, "notes_on_the_results": {"notes": ["All of one atom's couplings add up to: Co +0.28 meV. In such a sum each counts as positive where it favours this order. In the model, parallel spins lie 0.32 meV per spin above this order, with the structure held.", "Cooled in UppASD, the model ends in a spiral or canted state, 0.01 meV per spin below this order. That gain is 4.3% of the cooled state's energy. In that state the Co–Co pairs at 5.57 Å that are opposed in this order have a mean cosine of −0.58, and the Co–Co pairs at 6.51 Å that are parallel in this order have a mean cosine of −0.31.", "In a classical Monte Carlo (UppASD) the cooled state orders at 0.53 K, against 1.1 K in mean field. Since that state isn't the collinear order that was calculated, neither of its temperatures is given as a value.", "The remaining notes are on the crystal's structure and ground state.", "The magnetic order is undecided, since the lowest states are too close to rank with confidence."]}, "run_times": {"this_property": ["r²SCAN+U single point, 6 runs (28 atoms, 24 k-points, spin-polarised): 24 to 34 s each on 4 vCPUs (Intel Xeon), summing to 3.0 min.", "r²SCAN+U single point, 4 runs (28 atoms, spin-polarised): from 7 s (24 k-points) to 19 s (32 k-points) on 16 vCPUs (Intel Xeon), summing to 52 s.", "UppASD, classical Heisenberg Monte Carlo temperature scan with the model's ground state (2 spins and 20 couplings per cell, supercells of some thousands of spins): 25 s on 16 vCPUs (Intel Xeon).", "Together these used 32 vCPU-minutes."]}}